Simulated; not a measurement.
{"formula": "Bi2S3", "space_group": "Pnma", "property": "the optical frequencies, with the atoms that move in each", "method": {"name": "lattice dynamics at Γ, starting from the crystal as relaxed in MS2", "program": "VASP 6.6.1", "run_in": "MS2", "as_run": ["VASP calculated the vibrations at Γ from displacements in MS2, for the relaxed crystal."], "in_general": "The harmonic frequencies at the zone centre of the primitive cell are calculated in the ground state's own method and magnetic order, for a metal or an insulator. They leave out the longitudinal shift, anharmonicity and the rest of the zone, so they can't show that a crystal is stable. Against 15 or more crystals' measurements, r²SCAN's and HSE06's highest frequency was typically 2 or 3% off, more if soft. Our DFT code gives the force constants, or VASP the forces on displaced atoms, from which our own scripts take them. The scripts impose the crystal's symmetry and the acoustic sum rule, and find the modes."}, "notes": ["VASP calculated the vibrations at Γ from displacements in MS2, for the relaxed crystal."], "caution": "Some of these results are doubtful; see the notes after them.", "values": {"lowest_optical_vibration_at_Γ_in_cm⁻¹": 18, "highest_vibration_at_Γ_without_the_longitudinal_shift_in_cm⁻¹": 302}, "structure": {"cell": {"a": 11.43, "b": 3.974, "c": 11.097}, "sites": [["Bi", "4c", 0.0158, 0.25, 0.1751], ["Bi", "4c", 0.3396, 0.25, 0.9688], ["S", "4c", 0.0476, 0.25, 0.6286], ["S", "4c", 0.2135, 0.25, 0.3082], ["S", "4c", 0.3776, 0.25, 0.5563]], "relaxed_in": "MS2", "starting_structure": "a measured one from the Crystallography Open Database"}, "notes_on_the_results": {"notes": ["Optical vibrations at Γ in cm⁻¹, each with the element that has the largest share of its kinetic energy: 18 (86% Bi), 29 (92% Bi), 33 (93% Bi), 33 (97% Bi), 36 (97% Bi), 41 (95% Bi), 43 (88% Bi), 45 (94% Bi), 46 (95% Bi), 50 (95% Bi), 51 (96% Bi), 52 (84% Bi), 58 (93% Bi), 58 (87% Bi), 74 (91% Bi), 77 (81% Bi), 80 (77% Bi), 81 (87% Bi), 86 (92% Bi), 98 (93% Bi), 104 (91% Bi), 107 (81% S), 116 (72% S), 121 (86% S), 131 (87% S), 170 (98% S), 174 (98% S), 175 (97% S), 180 (99% S), 186 (90% S), 189 (95% S), 189 (82% S), 192 (96% S), 198 (96% S), 202 (96% S), 204 (96% S), 207 (96% S), 214 (99% S), 215 (99% S), 222 (91% S), 222 (89% S), 224 (95% S), 225 (99% S), 227 (98% S), 241 (94% S), 241 (98% S), 241 (94% S), 242 (91% S), 259 (94% S), 266 (96% S), 269 (92% S), 270 (95% S), 278 (90% S), 278 (95% S), 286 (94% S), 287 (92% S), 302 (91% S). In a polar crystal these are the transverse frequencies.", "The lowest frequency is too near zero to tell whether the crystal would distort, since for such a vibration a real one under 20 cm⁻¹ can't be told from an imaginary one.", "Each element's frequency in cm⁻¹, if one of its atoms moved in every primitive cell, all in step, with the other atoms held, as a root mean square over sites and directions: Bi 86 and S 214. That leaves out the forces between an atom and its own copies, the nearest 4.0 Å away, so an atom that moved alone could be far faster. The root mean square of all the frequencies at Γ, with the three acoustic ones as zero, is 175 cm⁻¹."], "on_the_method": {"caveats": ["The lowest frequency is too near zero to tell whether the crystal would distort, since for such a vibration a real one under 20 cm⁻¹ can't be told from an imaginary one."]}}, "run_times": {"this_calculation": ["VASP, MS2 forces in one displaced cell for Γ phonons, 20 runs (20 atoms, 32 k-points): 3.6 to 6.8 min each on 16 vCPUs, summing to 98 min."]}}